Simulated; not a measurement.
{"formula": "CsKSiTeS2", "space_group": "C2/m", "property": "electric field gradients and quadrupole couplings", "method": {"name": "r²SCAN+rVV10", "program": "dft", "known_error": "In our tests on 74 crystals, 83 quadrupole couplings of various elements lay typically 10% from the measured ones, and within 25% four times in five, though small ones can be far off."}, "notes": ["The gradients are for atoms at rest. Vzz is the tensor's principal value of largest size. A coupling is the size of eQVzz/h, for the isotope's tabulated quadrupole moment Q (Stone, IAEA, INDC(NDS)-0833, 2021). A site's number counts its element's sites in the structure's order.", "Spin–orbit coupling is left out, which can move the gradients at and beside Te. In our tests it moved some heavy elements' by next to nothing, and Bi's in Bi₂Se₃ by over half.", "The remaining notes are on the crystal's structure and ground state.", "The gap in r²SCAN+rVV10 is typically 20 to 30% too narrow, by our tests."], "caution": "Some of these results are doubtful; see the notes after them.", "values": {"sites": {"Cs": {"Vzz_1e21_V_per_m2": 2.79, "asymmetry": 0.16, "isotope": "133Cs", "quadrupole_coupling_size_MHz": 0.231, "highest_NQR_line_MHz": 0.049}, "K": {"Vzz_1e21_V_per_m2": 1.38, "asymmetry": 0.55, "Vzz_axis": "at 33° to its shortest bond (to S)", "isotope": "39K", "quadrupole_coupling_size_MHz": 2.01, "highest_NQR_line_MHz": 1.06}, "Si": {"Vzz_1e21_V_per_m2": -3.08, "asymmetry": 0.82}, "Te": {"Vzz_1e21_V_per_m2": 52.3, "asymmetry": 0.13}, "S1": {"Vzz_1e21_V_per_m2": -12.1, "asymmetry": 0.63, "isotope": "33S", "quadrupole_coupling_size_MHz": 20.3, "highest_NQR_line_MHz": 10.8}, "S2": {"Vzz_1e21_V_per_m2": 12.0, "asymmetry": 0.17, "isotope": "33S", "quadrupole_coupling_size_MHz": 20.1, "highest_NQR_line_MHz": 10.1}}}, "structure": {"cell": {"a": 13.834, "b": 7.063, "c": 10.283, "beta": 127.68}, "sites": [["Cs", "4i", 0.2287, 0, 0.8489], ["K", "4i", 0.4265, 0, 0.625], ["Si", "4i", 0.1169, 0, 0.1741], ["Te", "4i", 0.1104, 0, 0.4078], ["S", "4g", 0, 0.2283, 0], ["S", "4i", 0.2903, 0, 0.2352]], "relaxed_in": "r²SCAN+rVV10", "starting_structure": "a calculated one from the Open Quantum Materials Database"}, "ground_state": {"method": "r²SCAN+rVV10", "program": "dft", "energy_above_hull_meV_per_atom": 12, "magnetic_order": "none"}, "notes_on_the_results": {"notes": ["Where the asymmetry is near 1, Vzz's sign and axis say little."]}, "run_times": {"this_property": ["r²SCAN+rVV10 single point with electric field gradients (12 atoms, 108 k-points): 12 s on 16 vCPUs (Intel Xeon)."]}}